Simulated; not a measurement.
{"formula": "Rh6AuIn5", "space_group": "Cmmm", "property": "plasma frequency and Fermi velocity", "method": {"name": "r²SCAN", "program": "The DFT code and BoltzTraP2 26.3.1", "known_error": "In our tests on 28 metals, its plasma frequencies missed the measured ones by 13% in the median and were mostly too high, most of all in the magnets Fe and FeSn, at 1.7 and 2.6 times the measured."}, "notes": ["BoltzTraP2 interpolated the bands from 478 irreducible k-points. The sums over the Fermi surface are at 300 K, without spin–orbit coupling. The plasma frequency is Drude's, unscreened. All electrons are taken to have one mean free path λ, which isn't calculated. Correlations that make electrons heavier are left out."], "structure": {"cell": {"a": 4.513, "b": 13.546, "c": 6.394}, "sites": [["Rh", "4k", 0, 0, 0.2581], ["Rh", "8n", 0, 0.3304, 0.2498], ["Au", "2b", 0.5, 0, 0], ["In", "2c", 0.5, 0, 0.5], ["In", "4i", 0, 0.1613, 0], ["In", "4j", 0, 0.1669, 0.5]], "relaxed_in": "r²SCAN", "starting_structure": "a calculated one from the Alexandria database"}, "values": {"plasma_frequency_eV": 4.03, "rms_fermi_velocity_1e5_m_per_s": 7.39, "resistivity_times_mean_free_path_1e-16_ohm_m2": 23.7, "lowest_plasma_frequency_eV": 3.99, "highest_plasma_frequency_eV": 4.09, "resistivity_times_mean_free_path_along_best_axis_1e-16_ohm_m2": 21.9, "resistivity_times_mean_free_path_along_worst_axis_1e-16_ohm_m2": 24.8}, "ground_state": {"method": "r²SCAN", "program": "dft", "energy_above_hull_meV_per_atom": 0, "magnetic_order": "none"}, "notes_on_the_results": {"notes": ["The plasma frequency is 4.09 eV along a, 4.01 along b and 3.99 along c, with a root mean square of 4.03. On their own k-mesh, these sums have 0.19 states per eV and atom at the Fermi level.", "The resistivity times λ is 21.9 × 10⁻¹⁶ Ω m² along a, 24.5 along b and 24.8 along c, with a harmonic mean of 23.7."]}, "run_times": {"this_property": ["r²SCAN single point with band energies, 5 runs (12 atoms, 216 k-points): from 11 s (bands at 80 k-points) to 24 s (bands at 320 k-points) on 16 vCPUs (AMD EPYC), summing to 93 s.", "BoltzTraP2, band interpolation and Boltzmann transport, 3 runs (12 atoms): from 6 s (6 bands, 80 irreducible k-points) to 7 s (7 bands, 478 irreducible k-points) on 4 vCPUs (AMD EPYC), summing to 19 s.", "Together these used 26 vCPU-minutes."]}}